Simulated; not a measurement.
{"formula": "C16H38I2N4O2", "space_group": "P-1", "property": "effective masses", "method": {"name": "r²SCAN+rVV10 without spin–orbit coupling or phonons, as the bare bands' conductivity masses, averaged over each edge's carriers at 300 K", "program": "The DFT code and BoltzTraP2 26.3.1"}, "notes": ["A carrier's mass is the harmonic mean over directions.", "The distance to the next band is the least at one k-point, among the states within 0.1 eV of the edge.", "A density-of-states mass gives the effective density of states at 300 K, and can lie under the conductivity mass where a band isn't parabolic.", "Spin–orbit coupling on its heavy atoms can change the masses markedly.", "Values are capped at 50 mₑ. A heavier mass is only rough, and the interpolation's noise can make it far too light.", "Coordinates of k are in the reciprocal axes of the conventional cell.", "The remaining notes are on the crystal's structure and ground state.", "In a crystal of molecules, the gap in r²SCAN+rVV10 was typically 35 to 45% narrower than by G₀W₀ in our tests.", "With spin–orbit coupling a gap in r²SCAN+rVV10 is usually too narrow, so it needn't be nearer the real one than the gap without."], "structure": {"cell": {"a": 8.445, "b": 8.52, "c": 8.604, "alpha": 76, "beta": 65.67, "gamma": 74.51}, "sites": [["C", "2i", 0.044, 0.3291, 0.2088], ["C", "2i", 0.1248, 0.6881, 0.6374], ["C", "2i", 0.218, 0.2812, 0.2389], ["C", "2i", 0.2211, 0.3866, 0.3573], ["C", "2i", 0.2501, 0.972, 0.2403], ["C", "2i", 0.2778, 0.8065, 0.3498], ["C", "2i", 0.2864, 0.5834, 0.6662], ["C", "2i", 0.3722, 0.2972, 0.0669], ["H", "2i", 0.0244, 0.768, 0.1361], ["H", "2i", 0.035, 0.4577, 0.1464], ["H", "2i", 0.0491, 0.2603, 0.1135], ["H", "2i", 0.1286, 0.9921, 0.2162], ["H", "2i", 0.1217, 0.3665, 0.4868], ["H", "2i", 0.1195, 0.1076, 0.4424], ["H", "2i", 0.1872, 0.8027, 0.9786], ["H", "2i", 0.1956, 0.5154, 0.3013], ["H", "2i", 0.2759, 0.5899, 0.7955], ["H", "2i", 0.2898, 0.4543, 0.6638], ["H", "2i", 0.3069, 0.7127, 0.2696], ["H", "2i", 0.3425, 0.0797, 0.3689], ["H", "2i", 0.3613, 0.9794, 0.1176], ["H", "2i", 0.3511, 0.3572, 0.3672], ["H", "2i", 0.3641, 0.2366, 0.9727], ["H", "2i", 0.3941, 0.7949, 0.381], ["H", "2i", 0.3668, 0.4282, 0.0162], ["H", "2i", 0.4091, 0.6188, 0.5715], ["H", "2i", 0.4984, 0.2467, 0.0835], ["O", "2i", 0.1442, 0.7148, 0.072], ["N", "2i", 0.1183, 0.7867, 0.5013], ["N", "2i", 0.2356, 0.1053, 0.3321], ["I", "2i", 0.2809, 0.045, 0.745]], "relaxed_in": "r²SCAN+rVV10", "starting_structure": "a measured one from the Crystallography Open Database"}, "values": {"electron_mass_mₑ": 23, "electron_masses_by_direction_mₑ": {"at 3° from [1−10]": 9.2, "at 22° from the normal to the ab plane": "over 50", "at 2° from [111]": "over 50"}, "electron_density_of_states_mass_mₑ": 14, "effective_density_of_conduction_states_at_300_K_per_cm3": 1.3e+21, "conduction_bottom_at": "near k = (0.6, 0.56, 0.31)", "distance_to_the_next_conduction_band_eV": 0.03, "hole_mass_mₑ": 4.8, "hole_masses_by_direction_mₑ": {"along [10−1]": 1.6, "at 2° from [101]": "over 50", "normal to the ac plane": "over 50"}, "hole_density_of_states_mass_mₑ": 9.3, "effective_density_of_valence_states_at_300_K_per_cm3": 7.1e+20, "valence_top_at": "zone-boundary point k = (0.5, 0, 0.5)", "distance_to_the_next_valence_band_eV": 0.15}, "ground_state": {"method": "r²SCAN+rVV10", "program": "dft", "energy_above_hull_meV_per_atom": 91, "magnetic_order": "none"}, "notes_on_the_results": {"notes": ["Electrons, whose edge lies at a point near k = (0.6, 0.56, 0.31): 9.22 mₑ at 3° from [1−10], 73 at 22° from the normal to the ab plane and 140 at 2° from [111], with a harmonic mean of 23.2. Their density-of-states mass, with all bands and valleys, is 13.7 mₑ. At the edge's own wavevector, the next band lies 0.21 eV higher. Among the states within 0.1 eV of the edge, that vertical distance falls to about 0.03 eV.", "Holes, whose edge lies at the zone-boundary point k = (0.5, 0, 0.5): 1.63 mₑ along [10−1], 100 at 2° from [101] and 1000 normal to the ac plane, with a harmonic mean of 4.80. Their density-of-states mass, with all bands and valleys, is 9.33 mₑ. At the edge's own wavevector, the next band lies 0.24 eV lower. Among the states within 0.1 eV of the edge, that vertical distance falls to about 0.15 eV."], "on_the_method": {"known_error": "We have no test on crystals of molecules or on bands as narrow as its electrons' and holes', whose masses depend strongly on the functional, and whose real carriers often hop as small polarons."}}, "run_times": {"this_property": ["r²SCAN+rVV10 single point with band energies, 5 runs (62 atoms, 3×3×3 k-mesh): from 17 s (bands at 2 k-points) to 79 s (bands at 320 k-points) on 16 vCPUs, summing to 3.5 min.", "BoltzTraP2, band interpolation and Boltzmann transport (62 atoms, 7 bands, 325 irreducible k-points): 3 s on 4 vCPUs (Intel Xeon).", "Together these used 56 vCPU-minutes."]}}